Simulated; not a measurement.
{"formula": "Rb4Pm3HoS8", "space_group": "R-3m", "property": "relaxed structure and formation energy", "method": {"name": "r²SCAN+rVV10", "program": "our DFT code"}, "notes": ["A learned potential took the relaxation's first steps, and DFT finished it. No distortion of lower symmetry was looked for, except any that an order of spins or orbitals brings, so the crystal may be unstable against one.", "The hull is built from a list of measured and predicted phases of these elements, in the same method. Most of those were relaxed by a learned potential and then loosely by DFT, which in a few left the potential's cell as it was.", "The density takes Pm's mass number as 145.", "A label such as Rb1 counts that element's sites, in the structure's order.", "The formation energy is relative to bcc Rb, double hcp Pm, hcp Ho (taken without spin, though weak 5d moments would lower that metal by about 20 meV per atom in r²SCAN with 4f frozen) and orthorhombic S₈.", "Our list of phases has no other structure of this formula, so none was compared.", "Pm and Ho are calculated as trivalent, with their 4f electrons held in the core, so those moments and levels are left out. Their PAW files are pslibrary's, regenerated with an added f projector that was set by agreement with VASP.", "Holding 4f in the core leaves false steps in formation energy from one lanthanide to the next. The energy above the hull mostly cancels these steps. A frozen 4f shell overstates the lanthanides' contraction. In our r²SCAN tests against measured cells, insulators' volumes were typically 2% too large with Pr or Nd and 1 to 2% too small with Dy to Tm, against 0.5% too large with Y, La or Lu.", "Promethium has no stable isotope, so this crystal is radioactive.", "The gap in r²SCAN+rVV10 is usually too narrow, but the 4f levels that are left out, above all Pr's and Tb's, can really lie inside a wide gap, and make the real one narrower still."], "caution": "Some of these results are doubtful; see the notes after them.", "values": {"formation_energy_eV_per_atom": -2.151, "energy_above_hull_meV_per_atom": 4, "band_gap_eV": 2.52, "density_g_per_cm3": 4.43, "volume_Å3_per_atom": 28.09, "magnetic_order_without_4f_moments": "none", "dimensions_of_bonding": 3, "is_polar": false, "nearest_neighbours_Å": {"Ho–S": 2.77, "Pm–S": 2.83, "Rb–S": 3.3}, "neighbours": {"Rb1": "6 S at 3.36 Å [RbS₆ octahedron, angles 78 to 102°]", "Rb2": "6 S at 3.30 Å [RbS₆ octahedron, angles 75 to 105°]", "Pm": "6 S (2 at 2.83 and 4 at 2.84 Å) [PmS₆ octahedron, angles 84 to 96°]", "Ho": "6 S at 2.77 Å [HoS₆ octahedron, angles 86 to 94°]", "S1": "3 Pm at 2.83 Å and 3 Rb at 3.30 Å", "S2": "1 Ho at 2.77 Å, 2 Pm at 2.84 Å and 3 Rb (2 at 3.30 and 1 at 3.36 Å)"}, "lowest_mixture_of_other_formulas": [{"formula": "RbPmS2", "space_group": "R-3m", "share_of_atoms": 0.75, "formation_energy_eV_per_atom": -2.145, "structure_is_by_analogy": true}, {"formula": "RbHoS2", "space_group": "R-3m", "share_of_atoms": 0.25, "formation_energy_eV_per_atom": -2.183, "structure_is_from": "the Materials Project"}], "energy_above_that_mixture_meV_per_atom": 4}, "structure": {"cell": {"a": 8.251, "c": 22.865}, "sites": [["Rb", "3a", 0, 0, 0], ["Rb", "9e", 0.5, 0, 0], ["Pm", "9d", 0.5, 0, 0.5], ["Ho", "3b", 0, 0, 0.5], ["S", "6c", 0, 0, 0.2333], ["S", "18h", 0.1629, 0.8371, 0.5655]], "relaxed_in": "r²SCAN+rVV10", "before_relaxation": {"source": "a calculated one from the Alexandria database", "space_group": "R-3m", "cell": {"a": 8.322, "c": 23.123}, "sites": [["Rb", "3a", 0, 0, 0], ["Rb", "9e", 0.5, 0, 0], ["Pm", "9d", 0.5, 0, 0.5], ["Ho", "3b", 0, 0, 0.5], ["S", "6c", 0, 0, 0.2324], ["S", "18h", 0.1633, 0.8367, 0.5647]]}}, "notes_on_the_results": {"notes": ["Through its 6 S, Pm shares edges with 4 Pm and 2 Ho. Through its 6 S, Ho shares edges with 6 Pm. That count leaves out Rb.", "No moments survive from a start with parallel spins.", "Whether the band gap is direct is left open, since the calculated cell is nearly 4 copies of a smaller one, whose bands it folds together."], "on_the_method": {"known_error": "On compounds with a large volume per atom in our tests, it missed measured formation enthalpies by 0.06 eV per atom and volumes by 1.7% on average. Its competing phases and elements may have used any of our builds. Put on one zero, their energies agreed within 0.13 meV per atom in nine of ten, but about one magnetic run in fifty ended in another state."}}, "run_times": {"relaxation_and_ground_state": ["The learned potential PET-OMat, first guess at the structure, which DFT may not use (16 atoms): 9 s on 4 vCPUs (Intel Xeon).", "Our DFT code, r²SCAN+rVV10 single point, 2 runs (16 atoms): 21 s (25 k-points, spin-polarised) and 21 s (108 k-points) on 4 vCPUs (Intel Xeon).", "Our DFT code, r²SCAN+rVV10 relaxation (16 atoms, 25 k-points, 4 steps): 7 s on 16 vCPUs (Intel Xeon).", "Our DFT code, r²SCAN+rVV10 single point with band energies (16 atoms, 25 k-points, bands at 35 k-points): 9 s on 16 vCPUs (Intel Xeon).", "Our DFT code, r²SCAN+rVV10 single point with band energies (16 atoms, 25 k-points, bands at 3 k-points): 12 s on 4 vCPUs (Intel Xeon).", "Together these used 8.5 vCPU-minutes."]}}